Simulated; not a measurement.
{"series": "Core levels after adsorption of the compounds MCl4 on bare RuAl(110)", "what_changes": "the central atom M", "about": "These values are gathered from the members' own records, and the series may have further members that aren't given here. A pair of members is compared in the methods that have both. The methods disagree on it if two put it in opposite orders, each by more than any stated margin, and it's otherwise too close to tell if one is within that margin. Signs are counted likewise. A percentage is null where the mean size is within the margin. Agreement between methods doesn't show that they're right.", "quantities": [{"quantity": "shift of the named atom's line from the free molecule's, in eV", "methods_and_checks": ["Plane-wave PAW DFT in VASP 6.6.1, as the difference of total energies with and without a core hole, corrected on a surface for the hole's periodic images. Each functional takes the same structure, which r²SCAN+rVV10 in our DFT code relaxed, mostly from a learned potential's proposal. Each element's binding energies are tied to one measured line, so the functionals' agreement on their size shows little, and it's their changes between members that test them. The runs have a frozen core, and on our test molecules r²SCAN's 2p shifts of Al, Si, P and S were on average 6 to 7% larger than all-electron PySCF's, by up to 0.6 eV, and some metals' were off by as large a share or more. A small shift whose initial- and final-state parts nearly cancel can be off by a larger one. A member with unlike atoms of an element gives the sort that its note names. Unless the quantity names an element, that atom can be of another element from one member to the next, as the one that binds comes first. Outside metals each face has its own zero, its vacuum level, so a change of binding energy between faces includes that of their potentials, and spectra wouldn't show it as it stands. Members can differ in their site and coverage, and their own records have the known errors."], "members": [{"member": "SiCl4", "note": "2p3/2 of Si in SiCl4, bonded to 4 Cl; counted from free SiCl4's Si bonded to 4 Cl; its sort is unchecked against measurements", "r²SCAN": -1.98, "RPBE": -2.16, "PBEsol": -2.03}, {"member": "TiCl4", "note": "2p3/2 of Ti in TiCl4, bonded to 4 Cl, and to Ru of the surface; counted from free TiCl4's Ti bonded to 4 Cl; its own record has a doubt; its sort is unchecked against measurements. The runs have no spin, and for such a Ti cases with and without spin compare poorly.", "RPBE": -5.35, "PBEsol": -5.11}, {"member": "ZrCl4", "note": "3d5/2 of Zr in ZrCl4, bonded to 4 Cl, and to Ru of the surface; counted from free ZrCl4's Zr bonded to 4 Cl; its sort is unchecked against measurements", "r²SCAN": -4.4, "RPBE": -4.32, "PBEsol": -4.12}, {"member": "SnCl4", "note": "3d5/2 of Sn in SnCl4, bonded to 3 Cl, and to Ru of the surface; counted from free SnCl4's Sn bonded to 4 Cl; its own record has a doubt; its sort is unchecked against measurements", "r²SCAN": -4.37, "RPBE": -4.33, "PBEsol": -4.21}, {"member": "HfCl4", "note": "4f7/2 of Hf in HfCl4, bonded to 4 Cl, and to Al of the surface; counted from free HfCl4's Hf bonded to 4 Cl; its sort is unchecked against measurements", "r²SCAN": -3.92, "RPBE": -3.86, "PBEsol": -3.69}]}, {"quantity": "Cl 2p3/2 binding energy from the Fermi level, in eV", "methods_and_checks": ["Plane-wave PAW DFT in VASP 6.6.1, as the difference of total energies with and without a core hole, corrected on a surface for the hole's periodic images. Each functional takes the same structure, which r²SCAN+rVV10 in our DFT code relaxed, mostly from a learned potential's proposal. Each element's binding energies are tied to one measured line, so the functionals' agreement on their size shows little, and it's their changes between members that test them. The runs have a frozen core, and on our test molecules r²SCAN's 2p shifts of Al, Si, P and S were on average 6 to 7% larger than all-electron PySCF's, by up to 0.6 eV, and some metals' were off by as large a share or more. A small shift whose initial- and final-state parts nearly cancel can be off by a larger one. A member with unlike atoms of an element gives the sort that its note names. Unless the quantity names an element, that atom can be of another element from one member to the next, as the one that binds comes first. Outside metals each face has its own zero, its vacuum level, so a change of binding energy between faces includes that of their potentials, and spectra wouldn't show it as it stands. Members can differ in their site and coverage, and their own records have the known errors."], "members": [{"member": "SiCl4", "note": "2p3/2 of Cl in SiCl4, bonded to Si, and to Ru of the surface; its sort is unchecked against measurements", "r²SCAN": 200.73, "RPBE": 200.62, "PBEsol": 200.6}, {"member": "TiCl4", "note": "2p3/2 of Cl in TiCl4, bonded to Ti, and to Ru of the surface; its own record has a doubt; its sort is unchecked against measurements", "r²SCAN": 198.47, "RPBE": 198.53, "PBEsol": 198.58}, {"member": "ZrCl4", "note": "2p3/2 of Cl in ZrCl4, bonded to Zr, and to Ru of the surface; its sort is unchecked against measurements", "r²SCAN": 198.5, "RPBE": 198.55, "PBEsol": 198.6}, {"member": "SnCl4", "note": "2p3/2 of Cl in SnCl4, bonded to Sn, and to Ru of the surface; the mean of 1 at 197.60 and 1 at 197.91 in r²SCAN; its own record has a doubt; its sort is unchecked against measurements", "r²SCAN": 197.75, "RPBE": 197.83, "PBEsol": 197.88}, {"member": "HfCl4", "note": "2p3/2 of Cl in HfCl4, bonded to Hf, and to Ru of the surface; its sort is unchecked against measurements", "r²SCAN": 198.7, "RPBE": 198.74, "PBEsol": 198.78}], "agreement": {"margin": 0.1, "all methods": {"on_each_member's_sign": {"agree": 5, "disagree": 0}, "on_each_pair's_order": {"agree": 9, "disagree": 0, "too_close_to_tell": 1}}, "RPBE against r²SCAN": {"on_each_member's_sign": {"agree": 5, "disagree": 0}, "on_each_pair's_order": {"agree": 9, "disagree": 0, "too_close_to_tell": 1}, "mean_difference": 0.024, "mean_absolute_difference_as_percent_of_the_mean_size": 0.0, "mean_absolute_difference_in_changes_between_members_as_percent_of_their_mean_size": 6.5}, "PBEsol against r²SCAN": {"on_each_member's_sign": {"agree": 5, "disagree": 0}, "on_each_pair's_order": {"agree": 9, "disagree": 0, "too_close_to_tell": 1}, "mean_difference": 0.058, "mean_absolute_difference_as_percent_of_the_mean_size": 0.1, "mean_absolute_difference_in_changes_between_members_as_percent_of_their_mean_size": 8.9}}}, {"quantity": "shift from the substrate's own line, of a surface atom that the species has changed, in eV", "methods_and_checks": ["Plane-wave PAW DFT in VASP 6.6.1, as the difference of total energies with and without a core hole, corrected on a surface for the hole's periodic images. Each functional takes the same structure, which r²SCAN+rVV10 in our DFT code relaxed, mostly from a learned potential's proposal. Each element's binding energies are tied to one measured line, so the functionals' agreement on their size shows little, and it's their changes between members that test them. The runs have a frozen core, and on our test molecules r²SCAN's 2p shifts of Al, Si, P and S were on average 6 to 7% larger than all-electron PySCF's, by up to 0.6 eV, and some metals' were off by as large a share or more. A small shift whose initial- and final-state parts nearly cancel can be off by a larger one. A member with unlike atoms of an element gives the sort that its note names. Unless the quantity names an element, that atom can be of another element from one member to the next, as the one that binds comes first. Outside metals each face has its own zero, its vacuum level, so a change of binding energy between faces includes that of their potentials, and spectra wouldn't show it as it stands. Members can differ in their site and coverage, and their own records have the known errors."], "members": [{"member": "SiCl4", "note": "3d5/2 of surface Ru bonded to 6 Al and 4 Ru, and to Cl of the species; its sort is unchecked against measurements", "r²SCAN": -0.01, "RPBE": -0.02, "PBEsol": 0.0}, {"member": "TiCl4", "note": "3d5/2 of surface Ru bonded to 6 Al and 4 Ru, and to Ti of the species; its own record has a doubt; its sort is unchecked against measurements", "r²SCAN": 0.45, "RPBE": 0.44, "PBEsol": 0.42}, {"member": "ZrCl4", "note": "3d5/2 of surface Ru bonded to 6 Al and 4 Ru, and to Zr of the species; its sort is unchecked against measurements", "r²SCAN": 0.27, "RPBE": 0.27, "PBEsol": 0.24}, {"member": "SnCl4", "note": "3d5/2 of surface Ru bonded to 6 Al and 4 Ru, and to Cl of the species; its own record has a doubt; its sort is unchecked against measurements", "r²SCAN": 0.17, "RPBE": 0.16, "PBEsol": 0.17}, {"member": "HfCl4", "note": "3d5/2 of surface Ru bonded to 6 Al and 4 Ru, and to Cl of the species; its sort is unchecked against measurements", "r²SCAN": 0.2, "RPBE": 0.18, "PBEsol": 0.19}], "agreement": {"margin": 0.1, "all methods": {"on_each_member's_sign": {"agree": 4, "disagree": 0, "too_close_to_tell": 1}, "on_each_pair's_order": {"agree": 7, "disagree": 0, "too_close_to_tell": 3}}, "RPBE against r²SCAN": {"on_each_member's_sign": {"agree": 4, "disagree": 0, "too_close_to_tell": 1}, "on_each_pair's_order": {"agree": 7, "disagree": 0, "too_close_to_tell": 3}, "mean_difference": -0.01, "mean_absolute_difference_as_percent_of_the_mean_size": 4.5, "mean_absolute_difference_in_changes_between_members_as_percent_of_their_mean_size": 3.9}, "PBEsol against r²SCAN": {"on_each_member's_sign": {"agree": 4, "disagree": 0, "too_close_to_tell": 1}, "on_each_pair's_order": {"agree": 7, "disagree": 0, "too_close_to_tell": 3}, "mean_difference": -0.012, "mean_absolute_difference_as_percent_of_the_mean_size": 7.3, "mean_absolute_difference_in_changes_between_members_as_percent_of_their_mean_size": 10.8}}}]}